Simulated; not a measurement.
{"formula": "SrHg2F8", "space_group": "I422", "property": "phonon spectrum", "method": {"name": "harmonic phonons by finite displacements in r²SCAN", "program": "The DFT code for the forces and phonopy 4.13 for the dynamical matrices, with our own scripts for the force constants, their interpolation and the sums", "known_error": "In our tests of r²SCAN on magnetic insulators, mostly with a U, the highest optical frequency at Γ, without any longitudinal shift, was typically 1% from the measured one and at worst 35% (17 crystals), and the entropy, which lacks the spins' part, up to 22% too low (4). Those tests had phonopy's usual interpolation, and not this one, which hasn't been tested against measurement. It's least sure for the softest sound waves, which it can make too stiff or too soft, and so for the displacements, above all in layers, chains or molecules."}, "notes": ["The force constants are from frozen waves at 4 distinct wavevectors, on a superlattice that is at least 11 Å across.", "The LO–TO splitting is from Born charges and ε∞ found by perturbation theory with PBEsol, on the crystal as relaxed in PBEsol, so the longitudinal modes and the highest frequency are less sure than the rest.", "The optical frequencies at Γ are without the shift of the longitudinal modes.", "The sums over the modes are given whether or not the crystal survives to each temperature, and leave out anharmonicity, thermal expansion and the spins' part.", "An instability between the calculated wavevectors could be missed, as could a weak one to a uniform strain.", "The Debye temperature is that of a Debye spectrum with the same mean frequency, and can lie far from the usual one, which rests on the sound waves.", "Wavevectors q are in the reciprocal axes of the conventional cell.", "The values leave out spin–orbit coupling.", "The remaining notes are on the crystal's structure and ground state.", "r²SCAN can choose the wrong magnetic order, or give one to a crystal that really has none."], "values": {"has_imaginary_modes": false, "highest_frequency_cm-1": 509, "optical_frequencies_at_gamma_cm-1": [28, 56, 56, 78, 78, 123, 123, 130, 134, 146, 148, 160, 160, 182, 196, 212, 212, 212, 241, 241, 241, 249, 344, 344, 465, 465, 469, 477, 482, 482], "highest_longitudinal_frequency_at_gamma_cm-1": 508, "frequencies_at_zone_boundary_cm-1": {"q = (0, 0, 1)": [26, 26, 36, 57, 57, 66, 71, 71, 110, 110, 133, 138, 149, 149, 163, 163, 185, 187, 219, 220, 220, 237, 237, 248, 260, 339, 339, 460, 470, 476, 487, 487, 509], "q = (1/2, 1/2, 0)": [28, 49, 52, 58, 61, 69, 77, 94, 96, 103, 139, 150, 160, 161, 172, 173, 195, 198, 216, 221, 223, 225, 237, 239, 239, 335, 363, 466, 468, 468, 475, 480, 502], "q = (1/2, 0, 1/2)": [29, 44, 51, 61, 63, 69, 75, 82, 97, 104, 135, 141, 148, 163, 168, 177, 181, 200, 204, 218, 226, 234, 235, 246, 257, 342, 350, 459, 462, 472, 476, 497, 504]}, "dispersion_cm-1": {"(ζ, 0, 0)": {"ζ = 0": [0, 0, 0, 28, 56, 57, 78, 89, 123, 124, 130, 134, 146, 148, 160, 171, 182, 196, 212, 212, 222, 241, 241, 249, 262, 344, 347, 465, 465, 469, 477, 482, 508], "ζ = 1/2*": [38, 41, 46, 63, 64, 68, 74, 80, 98, 108, 138, 140, 141, 162, 171, 177, 180, 200, 202, 222, 224, 236, 236, 244, 259, 338, 351, 458, 464, 471, 480, 494, 503], "ζ = 1": [26, 26, 36, 57, 57, 66, 71, 71, 110, 110, 133, 138, 149, 149, 163, 163, 185, 187, 219, 220, 220, 237, 237, 248, 260, 339, 339, 460, 470, 476, 487, 487, 509]}, "(ζ, ζ, 0)": {"ζ = 0": [0, 0, 0, 28, 56, 57, 78, 89, 123, 124, 130, 134, 146, 148, 160, 171, 182, 196, 212, 212, 222, 241, 241, 249, 262, 344, 347, 465, 465, 469, 477, 482, 508], "ζ = 1/4*": [19, 30, 45, 54, 68, 71, 74, 78, 105, 113, 132, 143, 151, 153, 173, 176, 187, 190, 216, 218, 225, 228, 239, 245, 255, 339, 355, 466, 467, 472, 473, 482, 506], "ζ = 1/2": [28, 49, 52, 58, 61, 69, 77, 94, 96, 103, 139, 150, 160, 161, 172, 173, 195, 198, 216, 221, 223, 225, 237, 239, 239, 335, 363, 466, 468, 468, 475, 480, 502]}, "(0, 0, ζ)": {"ζ = 0": [0, 0, 0, 28, 56, 56, 78, 78, 123, 123, 130, 134, 146, 160, 160, 168, 182, 196, 212, 212, 212, 241, 241, 249, 255, 344, 344, 465, 469, 477, 482, 482, 494], "ζ = 1/2*": [16, 24, 32, 40, 45, 64, 74, 82, 109, 121, 132, 134, 147, 158, 160, 167, 185, 190, 210, 216, 222, 235, 243, 248, 258, 341, 342, 462, 470, 477, 484, 486, 502], "ζ = 1": [26, 26, 36, 57, 57, 66, 71, 71, 110, 110, 133, 138, 149, 149, 163, 163, 185, 187, 219, 220, 220, 237, 237, 248, 260, 339, 339, 460, 470, 476, 487, 487, 509]}}, "density_of_states": {"bin_width_cm-1": 40, "percent_of_modes": [5, 17, 8, 11, 13, 15, 6, 0, 6, 0, 0, 11, 7]}, "mean_frequency_cm-1": 217, "mean_frequency_by_element_cm-1": {"Sr": 136, "Hg": 112, "F": 253}, "debye_temperature_of_the_mean_frequency_K": 416, "widest_gap_cm-1": 93, "branch_groups": [{"branches": 25, "range_cm-1": [0, 262], "kinetic_energy_percent": {"F": 66, "Hg": 22, "Sr": 12}}, {"branches": 2, "range_cm-1": [335, 363], "kinetic_energy_percent": {"F": 100}}, {"branches": 6, "range_cm-1": [456, 509], "kinetic_energy_percent": {"F": 91}}], "zero_point_energy_meV_per_atom": 40.3, "vibrational_free_energy_meV_per_atom": {"50 K": 39, "100 K": 35, "200 K": 16, "298 K": -12, "600 K": -140, "1000 K": -369}, "vibrational_entropy_J_per_K_mol_atoms": {"50 K": 4.8, "100 K": 11.9, "200 K": 23.6, "298 K": 32.0, "600 K": 48.3, "1000 K": 60.8}, "isochoric_heat_capacity_J_per_K_mol_atoms": {"50 K": 7.1, "100 K": 13.6, "200 K": 19.8, "298 K": 22.2, "600 K": 24.2, "1000 K": 24.7}, "isochoric_specific_heat_at_298_K_J_per_g_K": 0.38, "mean_on_site_force_constant_N_per_m": {"Sr": 116, "Hg": 341, "F": 94}, "rms_displacement_along_one_axis_at_298_K_Å": {"Sr": 0.123, "Hg": 0.126, "F": 0.172}, "rms_displacement_along_one_axis_at_0_K_Å": {"Sr": 0.044, "Hg": 0.038, "F": 0.074}, "rms_displacement_by_axis_at_298_K_Å": {"Sr": {"c": 0.103, "perpendicular to c": 0.132}, "Hg": {"c": 0.144, "perpendicular to c": 0.115}, "F": {"c": 0.19, "perpendicular to c": 0.161}}}, "structure": {"cell": {"a": 5.618, "c": 11.589}, "sites": [["Sr", "2a", 0, 0, 0], ["Hg", "4d", 0, 0.5, 0.25], ["F", "16k", 0.1856, 0.2992, 0.8678]], "relaxed_in": "r²SCAN", "starting_structure": "a calculated one from the Alexandria database"}, "ground_state": {"method": "r²SCAN", "program": "dft", "energy_above_hull_meV_per_atom": 16, "magnetic_order": "antiferromagnetic"}, "notes_on_the_results": {"notes": ["For the interpolation, each force constant, apart from the dipoles' part, which is summed by Ewald's method, is shared among its pair's periodic images, with weights that fall as the seventh power of their distance, and the shares are then adjusted to meet Born and Huang's conditions of rotational invariance and zero stress. That leaves the modes at the superlattice's own wavevectors as they were calculated.", "The zone's boundary is listed only where a wave doubles the cell. The softest mode there has 58% of its kinetic energy on F, 32% on Hg and 10% on Sr, and moves the atoms mostly perpendicular to c. F moves furthest.", "The forces are those of its calculated antiferromagnetic order at 0 K.", "The dispersion's lines are in the reciprocal axes of the conventional cell, and run from Γ up to the wave that doubles the primitive cell. A point with * is interpolated, which is least sure for the lowest branches, and can make a real mode imaginary, or an imaginary one real. At ζ = 0 the longitudinal modes have their shift for that direction.", "The remaining notes are on the crystal's structure and ground state.", "At its size, the gap in r²SCAN is typically 20 to 40% too narrow, by our tests, and can be under half the real one."]}, "run_times": {"this_property": ["r²SCAN single point (22 atoms, 64 k-points, spin-polarised): 64 s on 4 vCPUs (Intel Xeon).", "r²SCAN single point, 41 runs (spin-polarised): from 16 s (22 atoms, 64 k-points) to 85 s (44 atoms, 32 k-points) on 16 vCPUs (Intel Xeon), summing to 28 min.", "PBEsol single point, 3 runs (22 atoms, spin-polarised): from 21 s (32 k-points) to 47 s (100 k-points) on 4 vCPUs (Intel Xeon), summing to 1.9 min.", "PBEsol relaxation (22 atoms, 75 k-points, spin-polarised, 6 steps): 21 s on 16 vCPUs (Intel Xeon).", "PBEsol single point with band energies, 2 runs (22 atoms, 100 k-points, spin-polarised): 39 s (bands at 59 k-points) and 48 s (bands at 36 k-points) on 16 vCPUs (Intel Xeon).", "PBEsol DFPT permittivity and Born charges with their ground state (22 atoms, 100 k-points, further k-points of its own for the field's response, spin-polarised): 44 s on 16 vCPUs (Intel Xeon).", "phonopy, phonon spectrum and thermal properties from given force constants (11 atoms): 4 s on 4 vCPUs (AMD EPYC).", "phonopy, phonon spectrum and thermal properties from given force constants (11 atoms): 18 s on 1 vCPU (Intel Xeon).", "phonopy, phonon density of states from given force constants (11 atoms): 7 s on 1 vCPU (Intel Xeon).", "phonopy, phonon dispersion from given force constants (11 atoms): 1 s on 1 vCPU (Intel Xeon).", "Together these used 8.4 vCPU-hours."]}}